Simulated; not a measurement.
{"formula": "SiO2", "space_group": "P3_221", "property": "a dopant's or impurity's charge states, levels and formation energy", "of": {"defect": "Pb on Si's site"}, "series": ["Guests on Si's site in SiO2 (P3_221)", "Pb on Si's site in different crystals"], "results": {"r²SCAN": {"method": {"name": "r²SCAN supercell at one k-point, searched from several starting structures in PBEsol, corrected for its size, and set against HSE06's band edges, with the energies of the states that are stable or nearly so from a larger supercell of 162 atoms", "program": "VASP 6.6.1 for the supercells and the alignment of the band edges, and our DFT code for the host's permittivities, gap in HSE06 and competing phases, with our own scripts for the search, the relaxations and the size correction", "known_error": "As it's run here, against 16 measured levels of s and p elements on a site (12 in Si or Ge), this method was 0.09 eV off on average, or 7% of the gap (34% at worst), where guessing mid-gap is 31% off. That passed our mark. It gave no value for 2 more. The tests of the method as it's run here weren't blind: the calculation, and our rules for which values count, were refined after results on those cases had been seen, though nothing was fitted to them. Localised holes have come out as much as 0.8 eV too deep, which for Zn in Ga₂O₃ was 108% of the measured depth. Formation energies were checked only for 8 interstitial 3d metals in Si, and were 0.43 eV (16%) from measured ones on average, and mostly too low.", "formation_energies": "They are VASP's, all lowered by 0.14 eV, which is our DFT code's difference from it on single points at a charge of 0, each with its own elements. That is because VASP's PAW files here are lighter."}, "values": {"host_band_gap_in_HSE06_eV": 7.79, "stable_charges": [1, 0, -1, -2], "transition_levels": [{"charges": "+1/0", "rests_on": "the carrier's orbital in the distorted cell without it, which avoids self-interaction", "above_valence_band_eV": 1.21, "below_conduction_band_eV": 6.58, "kind": "hole localised at the defect"}, {"charges": "0/-1", "above_valence_band_eV": 4.64, "below_conduction_band_eV": 3.16}, {"charges": "-1/-2", "above_valence_band_eV": 4.92, "below_conduction_band_eV": 2.87}], "formation_energy_with_fermi_level_at_valence_band_top_eV": {"+1": 1.57, "0": 2.79, "-1": 7.43, "-2": 12.35}, "formation_energy_with_fermi_level_in_mid_gap_eV": 2.79, "growth_for_these_energies": {"favours_the_defect": "most", "chemical_potentials_from_elements_at_0_K_eV": {"Pb": -1.69, "Si": -6.86}, "in_equilibrium_with": ["O₂ gas at 1000 K and 1 bar", "solid PbSiO₃ from the Materials Project"]}, "unpaired_electrons": {"+1": 1, "0": 0, "-1": 1, "-2": 0}, "capture_of_a_carrier": {"charge_before": -1, "captures": "hole", "zero_phonon_line_eV": 4.64, "relaxation_energy_eV": 1.22, "mean_phonon_energy_meV": 82, "huang_rhys_factor": 14.9, "classical_barrier_to_nonradiative_capture_eV": 2.39, "emission_peak_if_radiative_eV": 3.42, "emission_width_at_300_K_eV": 0.78}}, "bader_charges": {"method": "Bader's partition of r²SCAN's density in our DFT code, on VASP's structures and spins, in units of e. They are usually much smaller than formal charges.", "by_the_cell's_charge": {"0": {"guest": 2.21, "atom_that_it_replaces": 3.37, "nearest_neighbours": [{"element": "O", "count": 4, "mean_charge": -1.39, "in_the_perfect_crystal": -1.68}]}, "−1": {"guest": 1.76, "atom_that_it_replaces": 3.37, "nearest_neighbours": [{"element": "O", "count": 4, "mean_charge": -1.46, "in_the_perfect_crystal": -1.68}]}, "−2": {"guest": 1.4, "atom_that_it_replaces": 3.37, "nearest_neighbours": [{"element": "O", "count": 3, "mean_charge": -1.55, "in_the_perfect_crystal": -1.68}]}}}, "second_code": {"method": "Our DFT code repeated the stable states in r²SCAN as single points on VASP's structures and spins, with its own PAW files and its own energies of the elements. It then searched each for a lower electronic state, with the spin free and the atoms held. The structures, the band edges, any change in a larger supercell and any hydrogen-like estimate are taken from the first calculation, so those aren't checked. For a localised carrier only the closed shell at its structure was repeated, since its energy is taken from that.", "levels_above_valence_band": {"(+1/0)": {"VASP_eV": 1.21, "dft_eV": 1.19, "difference_as_percent_of_the_gap": -0.3}, "(0/−1)": {"VASP_eV": 4.64, "dft_eV": 4.61, "difference_as_percent_of_the_gap": -0.4}, "(−1/−2)": {"VASP_eV": 4.92, "dft_eV": 4.92, "difference_as_percent_of_the_gap": 0.0}}, "formation_energy_from_the_elements_in_mid_gap": {"VASP_eV": 8.1, "dft_eV": 7.96, "difference_as_percent": -1.7}, "search_by_charge": {"0": "It found no state more than 0.05 eV lower.", "−1": "It found no state more than 0.05 eV lower.", "−2": "It found no state more than 0.05 eV lower."}}, "g0w0": {"method": "Our DFT code ran G₀W₀ from r²SCAN, without spin–orbit coupling, on the host's own cell, with a k-mesh of 3×3×3, and on the defect's closed shells, with the supercell's 72 sites and one k-point. A closed shell's quasiparticle gives the level with the atoms held, and our own code corrects that for the cell's size, taking its charge as a point. VASP's energy of the relaxation that follows is added where an electron leaves, and subtracted where one arrives. A level that takes several electrons at once is the mean of its steps. These levels weren't converged in the cell's size or checked against measurements, and a d or f level can depend strongly on the functional from which G₀W₀ starts.", "host's_gap_eV": 9.7, "levels": {"(0/−1)": {"r²SCAN's_level_as_percent_of_HSE06's_gap": 60, "G₀W₀'s_level_above_its_valence_band_eV": 5.67, "as_percent_of_its_gap": 58, "steps": [{"from_charge": 0, "to_charge": -1, "G₀W₀'s_level_with_the_atoms_held_eV": 6.95, "r²SCAN's_relaxation_energy_eV": 1.25, "change_in_a_larger_supercell_eV": -0.03}]}, "(−1/−2)": {"r²SCAN's_level_as_percent_of_HSE06's_gap": 63, "G₀W₀'s_level_above_its_valence_band_eV": 5.79, "as_percent_of_its_gap": 60, "steps": [{"from_charge": -2, "to_charge": -1, "G₀W₀'s_level_with_the_atoms_held_eV": 4.22, "r²SCAN's_relaxation_energy_eV": 1.77, "change_in_a_larger_supercell_eV": -0.2}]}}}}, "HSE06": {"method": {"name": "HSE06 supercell at one k-point, with the atoms relaxed from where r²SCAN left them after a search in PBEsol, and also from where the other hybrid did, and corrected for its size, with r²SCAN's changes of energy in a larger supercell of 162 atoms", "program": "Our DFT code, after the semilocal runs in VASP 6.6.1, with our own scripts for the search, the relaxations and the size correction", "known_error": "As it's run here, against 18 measured levels of s and p elements on a site (13 in Si or Ge), this method was 0.08 eV off on average, or 9% of the gap (36% at worst), and mostly too high, where guessing mid-gap is 32% off. That passed our mark. The tests of the method as it's run here weren't blind: the calculation, and our rules for which values count, were refined after results on those cases had been seen, though nothing was fitted to them. It usually binds a localised hole less deeply than the study in r²SCAN does."}, "values": {"host_band_gap_eV": 7.82, "stable_charges": [1, 0, -1, -2], "transition_levels": [{"charges": "+1/0", "above_valence_band_eV": 0.18, "below_conduction_band_eV": 7.65}, {"charges": "0/-1", "above_valence_band_eV": 4.73, "below_conduction_band_eV": 3.09}, {"charges": "-1/-2", "above_valence_band_eV": 4.85, "below_conduction_band_eV": 2.98}], "capture_of_a_carrier": {"charge_before": -1, "captures": "hole", "zero_phonon_line_eV": 4.73, "relaxation_energy_eV": 1.28, "mean_phonon_energy_meV": 88, "huang_rhys_factor": 14.5, "classical_barrier_to_nonradiative_capture_eV": 2.33, "emission_peak_if_radiative_eV": 3.45, "emission_width_at_300_K_eV": 0.82}}}, "DD-RSH-CAM": {"method": {"name": "DD-RSH-CAM supercell at one k-point, with the atoms relaxed from where r²SCAN left them after a search in PBEsol, and corrected for its size, with r²SCAN's changes of energy in a larger supercell of 162 atoms", "program": "Our DFT code, after the semilocal runs in VASP 6.6.1, with our own scripts for the search, the relaxations and the size correction", "known_error": "As it's run here, against 16 measured levels of s and p elements on a site (13 in Si or Ge), this method was 0.10 eV off on average, or 10% of the gap (42% at worst), and mostly too high, where guessing mid-gap is 31% off. That passed our mark. It gave no value for 2 more. The tests of the method as it's run here weren't blind: the calculation, and our rules for which values count, were refined after results on those cases had been seen, though nothing was fitted to them. Localised holes have come out over 1 eV too deep, which for Li in MgO is over 150% of the measured depth."}, "values": {"host_band_gap_eV": 10.96, "stable_charges": [2, 1, 0, -2], "further_charges_may_be_stable": true, "transition_levels": [{"charges": "+2/+1", "above_valence_band_eV": 0.17, "below_conduction_band_eV": 10.79}, {"charges": "+1/0", "above_valence_band_eV": 2.31, "below_conduction_band_eV": 8.66}, {"charges": "0/-2", "above_valence_band_eV": 7.02, "below_conduction_band_eV": 3.94}]}}}, "agreement": "The functionals r²SCAN, HSE06 and DD-RSH-CAM agree that this defect can turn positive (a donor level) or negative (an acceptor level), but not on its charges: in r²SCAN and HSE06 it is stable at a charge of +1, 0, −1 and −2; in DD-RSH-CAM at +2, +1, 0 and −2. A level counts here however deep it is, and needn't dope the crystal. Further charges may be stable in DD-RSH-CAM. Of the levels that can be compared, (+1/0) differs most: r²SCAN, HSE06 and DD-RSH-CAM put it 16%, 2% and 21% of the way up their gaps, and differ by 19% of the gap. These results aren't independent: the hybrids start from r²SCAN's structures and spins, or from each other's, and try no other charge, and r²SCAN takes HSE06's band edges.", "formation_energy_from_the_elements_in_mid_gap": {"about": "The guest comes from its element at 0 K, and any atom that it replaces returns to its own, so no compound limits their chemical potentials. The Fermi level is in the middle of HSE06's gap, and each method has its own lowest charge there. The elements have r²SCAN's structures and magnetic orders in each method, but for weak moments and moves worth under 0.05 eV, and any change that r²SCAN found in a larger supercell is added in each. Unless it's noted otherwise, the r²SCAN and rev-vdW-DF2 values are VASP's, shifted by our DFT code's difference from it on single points in r²SCAN. The HSE06 value comes from the same code and supercells as its levels, with no dispersion forces. The rev-vdW-DF2 value comes from single points in VASP on r²SCAN's structures and spins, at each charge within 0.5 eV of the lowest in r²SCAN. HSE06's and rev-vdW-DF2's formation energies haven't been checked against measurements.", "r²SCAN": {"program": "VASP, shifted towards our DFT code", "charge": 0, "energy_eV": 7.96}, "HSE06": {"program": "our DFT code", "charge": 0, "energy_eV": 8.2, "by_charge_with_fermi_level_at_valence_band_top_eV": {"+1": 8.03, "0": 8.2, "−1": 12.93, "−2": 17.78}}, "rev-vdW-DF2": {"program": "VASP, shifted towards our DFT code", "charge": 0, "energy_eV": 7.52}, "agreement": {"on_the_sign": "they agree", "spread_eV": 0.68, "spread_as_percent_of_the_mean_size": 9}}, "explaining_quantities": {"about": "These are for the first supercell, and the charges that came out stable, except those whose energy is only an estimate. Each functional relaxes from the last one's structure, and stops once it's predicted to gain under 8 meV more (16 in r²SCAN, after its first step), so distances may be a few hundredths of an Å off its own minimum, or still the last one's. One k-point can split bonds that should be equal, by as much as 6% for a soft centre in a narrow gap, and so a splitting of that size doesn't show a real distortion. A guest's move off its site may be false too. Orbitals are Kohn–Sham ones at the supercell's one k-point, which misses the band edges, and count from that functional's own valence-band top with no correction for the cell's charge, so they aren't transition levels. The nearest atoms needn't all be bonded.", "host_band_edges_on_r²SCAN's_structure_with_the_mean_potentials_aligned": {"r²SCAN": {"valence_band_top_eV": 0.0, "conduction_band_bottom_eV": 6.6}, "HSE06": {"valence_band_top_eV": -0.89, "conduction_band_bottom_eV": 6.9}}, "host_static_permittivity_in_r²SCAN_principal_values": [4.4, 4.4, 4.6], "r²SCAN": {"moments_and_shares": "within VASP's atomic spheres", "nearest_atoms_of_the_replaced_atom_Å": {"O": [1.61, 1.61, 1.62, 1.62]}, "by_charge": {"+1": {"nearest_atoms_Å": {"O": [1.96, 1.99, 1.99, 2.31]}, "guest_off_its_site_Å": 0.69, "largest_move_of_a_host_atom_Å": 0.66, "percent_of_the_trapped_carrier_on_the_guest": 0}, "0": {"nearest_atoms_Å": {"O": [2.0, 2.0, 2.02, 2.03]}, "guest_off_its_site_Å": 0.15, "largest_move_of_a_host_atom_Å": 0.54, "the_cell's_moment_μB": 0, "highest_filled_orbital": {"eV": 0.0, "percent_on_the_guest": 1}, "lowest_empty_orbital": {"eV": 3.68, "percent_on_the_guest": 36}}, "-1": {"nearest_atoms_Å": {"O": [2.14, 2.14, 2.16, 2.17]}, "guest_off_its_site_Å": 0.25, "largest_move_of_a_host_atom_Å": 0.75, "the_cell's_moment_μB": 1, "moment_on_the_guest_μB": 0.24, "highest_filled_orbital": {"eV": 3.18, "percent_on_the_guest": 34}, "lowest_empty_orbital": {"eV": 4.02, "percent_on_the_guest": 34}}, "-2": {"nearest_atoms_Å": {"O": [2.19, 2.2, 2.26, 2.69]}, "guest_off_its_site_Å": 0.77, "largest_move_of_a_host_atom_Å": 1.66, "the_cell's_moment_μB": 0, "highest_filled_orbital": {"eV": 2.26, "percent_on_the_guest": 31}, "lowest_empty_orbital": {"eV": 7.15, "percent_on_the_guest": 7}}}}, "HSE06": {"moments_and_shares": "Hirshfeld's and Voronoi's, in our DFT code", "nearest_atoms_of_the_replaced_atom_Å": {"O": [1.61, 1.61, 1.61, 1.61]}, "by_charge": {"+1": {"nearest_atoms_Å": {"O": [1.96, 1.98, 1.98, 2.35]}, "guest_off_its_site_Å": 0.68, "largest_move_of_a_host_atom_Å": 0.65, "the_cell's_moment_μB": 1, "moment_on_the_guest_μB": 0.01, "highest_filled_orbital": {"eV": -0.07, "percent_on_the_guest": 0}, "lowest_empty_orbital": {"eV": 2.07, "percent_on_the_guest": 0}}, "0": {"nearest_atoms_Å": {"O": [1.98, 1.99, 1.99, 1.99]}, "guest_off_its_site_Å": 0.14, "largest_move_of_a_host_atom_Å": 0.52, "the_cell's_moment_μB": 0, "highest_filled_orbital": {"eV": -0.03, "percent_on_the_guest": 1}, "lowest_empty_orbital": {"eV": 5.19, "percent_on_the_guest": 35}}, "-1": {"nearest_atoms_Å": {"O": [2.12, 2.12, 2.14, 2.14]}, "guest_off_its_site_Å": 0.24, "largest_move_of_a_host_atom_Å": 0.73, "the_cell's_moment_μB": 1, "moment_on_the_guest_μB": 0.32, "highest_filled_orbital": {"eV": 3.73, "percent_on_the_guest": 34}, "lowest_empty_orbital": {"eV": 5.38, "percent_on_the_guest": 33}}, "-2": {"nearest_atoms_Å": {"O": [2.17, 2.17, 2.23, 2.69]}, "guest_off_its_site_Å": 0.73, "largest_move_of_a_host_atom_Å": 1.68, "the_cell's_moment_μB": 0, "highest_filled_orbital": {"eV": 2.63, "percent_on_the_guest": 34}, "lowest_empty_orbital": {"eV": 8.36, "percent_on_the_guest": 4}}}}, "DD-RSH-CAM": {"moments_and_shares": "Hirshfeld's and Voronoi's, in our DFT code", "nearest_atoms_of_the_replaced_atom_Å": {"O": [1.59, 1.59, 1.59, 1.59]}, "by_charge": {"+2": {"nearest_atoms_Å": {"O": [1.96, 1.97, 2.18, 2.25, 2.33]}, "guest_off_its_site_Å": 1.54, "largest_move_of_a_host_atom_Å": 0.89, "the_cell's_moment_μB": 0, "highest_filled_orbital": {"eV": -0.01, "percent_on_the_guest": 0}, "lowest_empty_orbital": {"eV": 6.1, "percent_on_the_guest": 38}}, "+1": {"nearest_atoms_Å": {"O": [1.92, 1.93, 1.94, 2.31]}, "guest_off_its_site_Å": 0.68, "largest_move_of_a_host_atom_Å": 0.61, "the_cell's_moment_μB": 1, "moment_on_the_guest_μB": 0.01, "highest_filled_orbital": {"eV": -0.06, "percent_on_the_guest": 0}, "lowest_empty_orbital": {"eV": 6.36, "percent_on_the_guest": 1}}, "0": {"nearest_atoms_Å": {"O": [1.97, 1.97, 1.97, 1.98]}, "guest_off_its_site_Å": 0.14, "largest_move_of_a_host_atom_Å": 0.54, "the_cell's_moment_μB": 0, "highest_filled_orbital": {"eV": -0.01, "percent_on_the_guest": 1}, "lowest_empty_orbital": {"eV": 8.61, "percent_on_the_guest": 37}}, "-2": {"nearest_atoms_Å": {"O": [2.12, 2.12, 2.19, 2.78]}, "guest_off_its_site_Å": 0.72, "largest_move_of_a_host_atom_Å": 1.83, "the_cell's_moment_μB": 0, "highest_filled_orbital": {"eV": 3.45, "percent_on_the_guest": 44}, "lowest_empty_orbital": {"eV": 11.49, "percent_on_the_guest": 3}}}}}, "structure": {"host": {"relaxed_in": "r²SCAN", "relaxed_by": "our DFT code", "cell": {"a": 4.92, "c": 5.416}, "sites": [["Si", "3a", 0.4689, 0, "2/3"], ["O", "6c", 0.1439, 0.7308, 0.5489]], "starting_structure": "a measured one from the Crystallography Open Database"}, "defect_in_r²SCAN": {"supercell_vectors_Å": [[-4.92, -8.521, 0.0], [-9.839, 0.0, 0.0], [0.0, 0.0, -10.832]], "the_16_nearest_atoms_from_the_guest_by_charge_Å": {"+1": [["O", -1.03, -0.94, -1.38], ["O", -0.82, 1.8, 0.15], ["O", 1.65, -0.19, 1.11], ["O", 1.44, 0.81, -1.62], ["O", -1.33, -1.47, 1.86], ["Si", 2.07, -1.72, 1.53], ["Si", -0.61, 2.78, 1.44], ["Si", -0.62, -2.16, -2.4], ["O", 1.95, -2.64, 0.2], ["O", -3.36, -0.34, 0.69], ["O", 0.92, 2.79, 1.94], ["Si", -2.89, -1.74, 1.35], ["O", 1.03, -2.26, 2.64], ["O", 0.93, -2.19, -2.83], ["Si", 1.95, 2.27, -2.23], ["O", -1.49, 2.2, 2.67]], "0": [["O", -1.17, 1.52, 0.57], ["O", -1.17, -1.52, -0.58], ["O", 1.23, -0.44, 1.55], ["O", 1.23, 0.44, -1.55], ["Si", 1.68, -1.95, 1.92], ["Si", 1.68, 1.94, -1.93], ["Si", -0.94, 2.48, 1.86], ["Si", -0.94, -2.49, -1.86], ["O", 1.64, 2.89, -0.6], ["O", 1.64, -2.9, 0.59], ["O", -1.76, 1.83, -2.34], ["O", -1.76, -1.84, 2.34], ["O", 0.59, 2.51, 2.38], ["O", 0.59, -2.52, -2.39], ["O", -3.76, 0.7, -1.12], ["O", -3.76, -0.71, 1.12]], "-1": [["O", -1.24, 1.64, 0.57], ["O", -1.22, -1.66, -0.56], ["O", 1.31, -0.36, 1.68], ["O", 1.32, 0.34, -1.69], ["Si", 1.78, 1.83, -1.96], ["Si", 1.78, -1.86, 1.96], ["Si", -0.9, 2.53, 1.84], ["Si", -0.9, -2.55, -1.84], ["O", 1.74, 2.77, -0.62], ["O", 1.73, -2.8, 0.62], ["O", -1.66, 1.92, -2.31], ["O", -1.66, -1.94, 2.32], ["O", 0.64, 2.53, 2.36], ["O", 0.64, -2.56, -2.36], ["O", -3.64, 0.77, -1.08], ["O", -3.64, -0.8, 1.08]], "-2": [["O", -0.34, 2.09, 0.55], ["O", 1.72, 0.51, -1.27], ["O", 1.45, -0.21, 1.73], ["O", -0.6, -2.62, -0.07], ["Si", -0.36, -2.75, -1.66], ["O", -1.25, 2.11, -2.18], ["Si", 2.11, -1.58, 2.1], ["O", -3.14, 0.97, -0.81], ["Si", 2.27, 1.95, -1.58], ["Si", -0.36, 2.73, 1.98], ["O", -1.24, -1.76, -2.63], ["O", -1.33, -1.78, 2.59], ["O", -3.15, -0.74, 1.13], ["O", 2.26, -2.57, 0.8], ["O", 1.14, -2.53, -2.21], ["O", 2.46, 2.92, -0.29]]}}}, "notes": {"on all the methods": ["Charges from +2 to −2 were calculated, in a supercell of 72 atoms whose images lie 9.8 Å apart. There, at one mean-value k-point, away from Γ, VASP relaxed 59 defect structures with PBEsol, and then, with r²SCAN, the best at each charge that the defect held. A relaxation stops, often at its first step in the second functional, once it is predicted to gain under 4 meV more in the first or 8 meV in the second (16 after its first step), and that gain is counted. One that runs out of steps may have up to 50 meV left. The size correction (after Kumagai and Oba) uses a static permittivity of 4.4 to 4.6 by axis. Of the structures in PBEsol, 28 began from random distortions, at charges of 0, −1 and −2. Where PBEsol left other forms near the best there, the lowest few were relaxed in r²SCAN too. Last, five in PBEsol began from the best structure of a nearby charge. That stage found no clearly lower state that is counted. Since the first supercell's size can decide between close structures, two more of them, at a charge of −2, were relaxed in r²SCAN in a larger one too. For the charge −2 such a structure lies 0.29 eV (4% of HSE06's gap) below the earlier choice there, and 0.08 eV above it in the first supercell. It takes that one's place in both cells. A structure that was replaced didn't go on to the hybrids, in which it could be the lower.", "An electron that might trap itself beside it wasn't sought.", "Only the nearest neighbours are listed, so longer bonds may be left out.", "Every value leaves out spin–orbit coupling, which in r²SCAN hardly changes the host's gap.", "The host was relaxed with its symmetry kept. On a coarser k-mesh that both codes took, VASP's gap with the supercell's PAW files differs from our DFT code's in HSE06 by −0.005 eV (−0.1%), and in DD-RSH-CAM by −0.001 eV (+0.0%).", "DD-RSH-CAM's share of exact exchange comes from the electronic permittivity in r²SCAN, and wasn't made self-consistent. Fitted to the screening in the random-phase approximation on r²SCAN's bands, its inverse range is 1.42 Å⁻¹.", "The search can still miss a lower structure. In 91 settled defects of a random sample, twelve further random starting structures at each charge that they held lowered the least energy at some Fermi level by over 0.1 eV in 11, in r²SCAN's first supercell. The median of those falls was 0.4 eV (17% of the gap), and the largest 1.9 eV. Counting unstable charges too, 27 of 424 states fell by over 0.1 eV. This record's values include no such further random structures.", "To scale any error here, 0.1 eV is 1.3% of this crystal's gap in HSE06. The tests and other runs of ours that the methods' notes cite mostly used earlier builds of the programs."], "on r²SCAN": ["Aligned by the mean electrostatic potential, HSE06's valence-band top lies 0.89 eV below r²SCAN's, and its conduction-band bottom 0.30 eV above r²SCAN's, whose gap is 6.60 eV with the supercell's settings. Unless it is said below, a deep level stays put while those edges move, so its depth changes by that edge's shift.", "With r²SCAN, VASP also relaxed the states that are stable or nearly so in a larger supercell, of 162 atoms whose images lie 13.8 Å apart, and corrected them likewise. That changed their energies by −0.01 eV at +2, −0.06 eV at +1 with the hole trapped, −0.05 eV at 0, −0.08 eV at −1 and −0.28 eV at −2. The results include those changes, while the structures and the relaxation that follows a capture are the first cell's. Any other charge takes the change of the nearest one that was repeated without a trapped carrier, or of that one's earlier structure where the larger cell chose another. Counting from the valence-band top, and with the structures that the larger cell chose, the first cell alone gave (+1/0) at 1.20 eV; (0/−1) at 4.67 eV; (−1/−2) at 5.12 eV. A still larger cell might move (−1/−2) by up to as much again, either way.", "At the level (+1/0) the hole is localised on a single O (one with 1 Pb and 1 Si neighbours). Its energy is taken from the orbital that it empties, in the distorted cell with that orbital filled, since r²SCAN would spread it out, and moves with the valence-band top from r²SCAN to HSE06.", "At a charge of 0, it has 4 O at 2.01 Å, where Si had 4 O at 1.61 Å. At a charge of −1, with one unpaired electron and 94% of the atoms' spin on one Pb and four O, it has 4 O at 2.14 to 2.17 Å, where Si had 4 O at 1.61 Å, and lies 0.3 Å off the site, and 4 O atoms have moved 0.6 to 0.8 Å away from the defect's site. At a charge of −2, it has 3 O at 2.19 to 2.26 Å, where Si had 4 O at 1.61 Å (of which 1 O is now 2.69 Å away), and lies 0.8 Å off the site, and one O atom has moved 1.7 Å away from the defect's site. At a charge of +1 the defect has the localised hole. 86% of its orbital is on one O, with 7% on another O nearby. The first O's bond to Si, of 1.62 Å, lengthens by 0.05 Å, and its bond to Pb, of 2.03 Å, lengthens by 0.29 Å. The angle between those two bonds opens from 123° to 139°.", "At a charge of −1 the defect can capture a hole from the valence-band top, which frees 4.64 eV. The atoms then move, by 3.2 amu^½ Å in mass-weighted distance, and give 1.22 eV to phonons, so the emission peaks at 3.42 eV. Of that relaxation, 0.37 eV is the correction for the cell's size, mostly for the ions' polarisation beyond it. The motion and its forces are only those within the cell. By the forces that set off that motion, the phonons' mean energy is 82 meV, and so the Huang–Rhys factor is 15. That makes the band 0.74 eV wide at half its height in the cold, and 0.78 eV at 300 K. The two states' parabolas cross 2.4 eV up, which is the classical barrier to capture without light. Any error in HSE06's gap passes into these energies. Stiff modes rule the phonons' mean energy, so the Huang–Rhys factor is a lower bound. The hole is taken from its band's edge, though by this method it first traps itself in this crystal, by 0.68 eV, which would lower the zero-phonon line by as much. In our tests of an earlier version of this method in GaN, emission peaks were 0.15 to 0.9 eV too low, or 4 to 26% of its gap.", "Spin–orbit coupling is left out, and could move a level in the 6p shell of Pb by half an eV or more, though hardly one in its 6s shell. At a charge of −2 even the tetrahedra far from the defect turn, though they keep their bonds, so the energy there depends more than usual on the cell's size.", "By this method a hole also traps itself in the perfect crystal, by 0.68 eV, so no more than the rest of its depth binds it to the defect.", "With the Fermi level at the valence-band top, the formation energy is 3.35 eV at a charge of +2. By these runs that charge is never stable, and in a larger cell the defect may not keep it.", "O₂ is taken as no richer than at 1000 K and 1 bar, and all else is at 0 K. With the Fermi level less than 1.62 eV below the conduction-band bottom its energy is below zero, so it would form until it had pushed the Fermi level back.", "The supercell's shape and volume were held, and the strain around this Pb reaches its images, so the formation energies may be too high or too low.", "HSE06 often makes so wide a gap too narrow, by a few tenths of an eV or, in the widest, by over 2 eV, so levels may lie further from one edge or both than is given, and one just inside the true gap may be missed. The edges' error also passes into the formation energies of charged states, and of those with a shallow or localised carrier.", "The chemical potentials rest on energies at 0 K in r²SCAN, by our DFT code, of the elements, the host and any competing phases, each relaxed within its symmetry and searched for lower magnetic states in small cells. Those phases were picked from lists of known and predicted crystals by earlier calculations and learned potentials' estimates, so one may have been missed. Unmeasured cells that seem to be only the host with a little of the guest weren't counted."], "on HSE06": ["Our DFT code then relaxed the perfect cell and seven of the defect's structures in HSE06, on the same lattice. The perfect cell's atoms moved by up to 0.02 Å, which gained 0.04 eV, and the defect's structures were given the same moves beforehand. The valence-band top and the gap of 7.82 eV are HSE06's by our DFT code for the crystal's own cell, whose atoms were relaxed likewise, but on a k-mesh and with its symmetry kept. That widened the gap by 0.03 eV.", "At each structure's end our DFT code searched for a lower electronic state, with the net spin free. The atoms were held in that search, so it can miss a state that is lower only once they have moved. For the states that count it found none more than 0.03 eV lower.", "At a charge of +2 the defect was also relaxed from the structure and spin that it has in DD-RSH-CAM, which gave no clearly lower state that it holds tightly.", "With r²SCAN, VASP also relaxed the states that are stable or nearly so in a larger supercell, of 162 atoms whose images lie 13.8 Å apart, and corrected them likewise. That changed their energies by −0.01 eV at +2, −0.06 eV at +1, −0.05 eV at 0, −0.08 eV at −1 and −0.28 eV at −2. HSE06 wasn't run in that cell, and its energies at those charges are given the same changes. A still larger cell might move a level by up to as much again, either way. Any other charge takes the change of the nearest one that was repeated without a trapped carrier, or of that one's earlier structure where the larger cell chose another. Where its own hole is spread and not trapped, that state takes the change of the one without it.", "As the Fermi level rises through the gap, the defect's charge goes from +1 to 0, then −1, then −2. (+1/0) lies 0.18 eV above the valence-band top and 7.65 eV below the conduction-band bottom. (0/−1) lies 4.73 eV above the valence-band top and 3.09 eV below the conduction-band bottom. (−1/−2) lies 4.85 eV above the valence-band top and 2.98 eV below the conduction-band bottom.", "Counting from the valence-band top, the study from r²SCAN's energies, in HSE06's gap of 7.79 eV on r²SCAN's structure, has (+1/0) at 1.21 eV; (0/−1) at 4.64 eV; (−1/−2) at 4.92 eV. That study's energy at a charge of +1 isn't plain r²SCAN's, whose self-interaction tends to spread a carrier. The trapped hole's energy is taken from its orbital, as calculated in the same structure without that carrier.", "At a charge of 0, it has 4 O at 1.99 Å, where Si had 4 O at 1.61 Å. At a charge of +1, with one unpaired electron and 84% of the atoms' spin on one O, it has 4 O at 1.96 to 2.35 Å, where Si had 4 O at 1.61 Å, and lies 0.7 Å off the site. At a charge of −1, with one unpaired electron and 90% of the atoms' spin on one Pb and four O, it has 4 O at 2.13 Å, where Si had 4 O at 1.61 Å, and 4 O atoms have moved 0.6 to 0.7 Å away from the defect's site. At a charge of −2, it has 3 O at 2.17 to 2.23 Å, where Si had 4 O at 1.61 Å (of which 1 O is now 2.69 Å away), and lies 0.7 Å off the site, and one O atom has moved 1.7 Å away from the defect's site.", "The defect's own relaxation in HSE06 gained 0.08 eV at +2, 0.04 eV at +1, 0.01 eV at 0, 0.02 eV at −1 and 0.03 eV at −2. With self-interaction taken out, the study in r²SCAN traps a hole 1.21 eV from the valence-band top, at a charge of +1. Methods can differ by half an eV or more on such a carrier, even on one structure.", "At a charge of −1 the defect can capture a hole from the valence-band top, which frees 4.73 eV. The atoms then move, by 3.1 amu^½ Å in mass-weighted distance, and give 1.28 eV to phonons, so the emission peaks at 3.45 eV. Of that relaxation, 0.38 eV is the correction for the cell's size, mostly for the ions' polarisation beyond it. The motion and its forces are only those within the cell. By the forces that set off that motion, the phonons' mean energy is 88 meV, and so the Huang–Rhys factor is 15. That makes the band 0.79 eV wide at half its height in the cold, and 0.82 eV at 300 K. The two states' parabolas cross 2.3 eV up, which is the classical barrier to capture without light. Any error in HSE06's gap passes into these energies. Stiff modes rule the phonons' mean energy, so the Huang–Rhys factor is a lower bound. This hybrid's light, as it's calculated here, wasn't checked against measurement.", "Spin–orbit coupling is left out, and could move a level in the 6p shell of Pb by half an eV or more, though hardly one in its 6s shell.", "The charge −1 is stable by only 0.06 eV, which is within this method's error, so it may not be stable at all. HSE06 often makes so wide a gap too narrow, by a few tenths of an eV or, in the widest, by over 2 eV, so levels may lie further from one edge or both than is given, and one just inside the true gap may be missed.", "The search can miss holes that are trapped on separate anions, and the hybrid was given a further start for them only where its notes say so, on one choice of atoms. So a state with several holes may lie lower than any here, by some tenths of an eV or more, which would move or add levels on the valence band's side."], "on DD-RSH-CAM": ["Our DFT code then relaxed the perfect cell and six of the defect's structures in DD-RSH-CAM, on the same lattice. The perfect cell's atoms moved by up to 0.10 Å, which gained 1.10 eV, and the defect's structures were given the same moves beforehand. The valence-band top and the gap of 10.96 eV are DD-RSH-CAM's by our DFT code for the crystal's own cell, whose atoms were relaxed likewise, but on a k-mesh and with its symmetry kept. That widened the gap by 0.13 eV. DD-RSH-CAM's share of exact exchange falls from 100% at short range to 42% at long range, which is the inverse of the crystal's electronic permittivity, and is half way between at 0.3 Å.", "At each structure's end our DFT code searched for a lower electronic state, with the net spin free. The atoms were held in that search, so it can miss a state that is lower only once they have moved. For the states that count it found none more than 0.03 eV lower.", "With r²SCAN, VASP also relaxed the states that are stable or nearly so in a larger supercell, of 162 atoms whose images lie 13.8 Å apart, and corrected them likewise. That changed their energies by −0.01 eV at +2, −0.06 eV at +1, −0.05 eV at 0, −0.08 eV at −1 and −0.28 eV at −2. DD-RSH-CAM wasn't run in that cell, and its energies at those charges are given the same changes. A still larger cell might move a level by up to as much again, either way. Any other charge takes the change of the nearest one that was repeated without a trapped carrier, or of that one's earlier structure where the larger cell chose another. Where its own hole is spread and not trapped, that state takes the change of the one without it.", "As the Fermi level rises through the gap, the defect's charge goes from +2 to +1, then 0, then −2. (+2/+1) lies 0.17 eV above the valence-band top and 10.79 eV below the conduction-band bottom. (+1/0) lies 2.31 eV above the valence-band top and 8.66 eV below the conduction-band bottom. (0/−2) lies 7.02 eV above the valence-band top and 3.94 eV below the conduction-band bottom. It takes more than one electron at once, but there the charge −1 lies 0.07 eV higher, so near that a negative U isn't shown.", "Counting from the valence-band top, the study from r²SCAN's energies, in HSE06's gap of 7.8 eV, has (+1/0) at 1.21 eV; (0/−1) at 4.64 eV; (−1/−2) at 4.92 eV. That puts (+1/0) 6.58 eV, (0/−1) 3.15 eV and (−1/−2) 2.87 eV below HSE06's conduction-band bottom. That study's energy at a charge of +1 isn't plain r²SCAN's, whose self-interaction tends to spread a carrier. The trapped hole's energy is taken from its orbital, as calculated in the same structure without that carrier.", "At a charge of 0, it has 4 O at 1.97 Å, where Si had 4 O at 1.59 Å. At a charge of +1, with one unpaired electron and 90% of the atoms' spin on one O, it has 4 O at 1.92 to 2.31 Å, where Si had 4 O at 1.59 Å, and lies 0.7 Å off the site. At a charge of +2, it has 5 O at 1.96 to 2.33 Å, where Si had 4 O at 1.59 Å (of which 1 O is now 2.91 Å away), and lies 1.5 Å off the site, and 7 O atoms have moved 0.7 to 0.9 Å off their sites, and two O have formed a bond of 1.43 Å. At a charge of −2, it has 3 O at 2.12 to 2.19 Å, where Si had 4 O at 1.59 Å (of which 1 O is now 2.78 Å away), and lies 0.7 Å off the site, and one O atom has moved 1.8 Å away from the defect's site.", "The defect's own relaxation in DD-RSH-CAM gained 0.92 eV at +2, 0.20 eV at +1, 0.08 eV at 0, 0.16 eV at −1 and 0.40 eV at −2. With self-interaction taken out, the study in r²SCAN traps a hole 1.21 eV from the valence-band top, at a charge of +1. Methods can differ by half an eV or more on such a carrier, even on one structure.", "The following capture's numbers are only for information, and aren't settled, since one of its two states isn't counted as stable. At a charge of −2 the defect can capture a hole from the valence-band top, which frees 6.96 eV. The atoms then move, by 10.8 amu^½ Å in mass-weighted distance, and give 2.15 eV to phonons, so the emission peaks at 4.81 eV. Of that relaxation, 0.26 eV is the correction for the cell's size, mostly for the ions' polarisation beyond it. The motion and its forces are only those within the cell. By the forces that set off that motion, the phonons' mean energy is 54 meV, and so the Huang–Rhys factor is 39. That makes the band 0.81 eV wide at half its height in the cold, and 0.91 eV at 300 K. The two states' parabolas cross 2.7 eV up, which is the classical barrier to capture without light. Any error in DD-RSH-CAM's gap passes into these energies. This capture is at the level (−1/−2), 6.96 eV above the valence-band top and 4.01 eV below the conduction-band bottom. That isn't among the levels above, since the state at a charge of −1 misses being stable by 0.07 eV where it comes nearest. In that state, with one unpaired electron and 93% of the atoms' spin on one Pb and four O, it has 4 O at 2.10 Å, where Si had 4 O at 1.59 Å, and 4 O atoms have moved 0.6 to 0.7 Å away from the defect's site.", "Spin–orbit coupling is left out, and could move a level in the 6p shell of Pb by half an eV or more, though hardly one in its 6s shell. At a charge of +2 and −2 even the tetrahedra far from the defect turn, though they keep their bonds, so the energy there depends more than usual on the cell's size. That near the valence-band top, and at so high a charge, (+2/+1) may not lie in the gap at all, given the error of the correction for the cell's size.", "In the study in r²SCAN, the last hole at a charge of +2 is bound hardly more deeply, if at all, than one that traps itself in the perfect crystal, which gains 0.68 eV with its self-interaction avoided. So it may belong or pass to the host, and that charge may not be stable. In our tests on oxides of Zn, Cd or main-group metals, DD-RSH-CAM's gap was usually wider than the measured one, in nine of them by 0.7 eV on average. So this gap may be too wide, and levels may lie nearer one edge or both than is given.", "The search can miss holes that are trapped on separate anions, and the hybrid was given a further start for them only where its notes say so, on one choice of atoms. So a state with several holes may lie lower than any here, by some tenths of an eV or more, which would move or add levels on the valence band's side.", "At a charge of +2, some of the holes are in a bond between the host's own O atoms. We have no sound result for such a bond in the perfect crystal, which may form it as readily, so a level at which it forms may be the host's rather than the guest's.", "This Pb has no valence electron left to give once the defect's charge is 0, so at +2 the further holes are on the host's atoms."]}, "run_times": ["HSE06 single point, with a search for lower states, in our DFT code (72 atoms): 142 s on 8 vCPUs (AMD EPYC).", "HSE06 relaxation, with a search for lower states, in our DFT code, 2 runs (72 atoms): 133 to 263 s each on 8 vCPUs (AMD EPYC, Intel Xeon).", "HSE06 band edges of the host in our DFT code (9 atoms): 10 s on 16 vCPUs (AMD EPYC).", "HSE06 relaxation of the host's own cell in our DFT code (9 atoms): 19 s on 8 vCPUs (AMD EPYC).", "HSE06 band edges of the host in our DFT code (9 atoms): 29 s on 8 vCPUs (Intel Xeon).", "HSE06 relaxation, with a search for lower states, in our DFT code, 4 runs (72 atoms): 16 to 23 s each on one H200.", "HSE06 relaxation, with a search for lower states, in our DFT code, 2 runs (72 atoms): 21 to 32 s each on one H100.", "DD-RSH-CAM single point, with a search for lower states, in our DFT code, 2 runs (72 atoms): 212 to 548 s each on 8 vCPUs (AMD EPYC, Intel Xeon).", "DD-RSH-CAM relaxation, with a search for lower states, in our DFT code, 3 runs (72 atoms): 233 to 2,259 s each on 8 vCPUs (AMD EPYC, Intel Xeon).", "DD-RSH-CAM band edges of the host in our DFT code (9 atoms): 22 s on 16 vCPUs (AMD EPYC).", "DD-RSH-CAM relaxation of the host's own cell in our DFT code (9 atoms): 56 s on 8 vCPUs (AMD EPYC).", "DD-RSH-CAM band edges of the host in our DFT code (9 atoms): 30 s on 8 vCPUs (AMD EPYC).", "DD-RSH-CAM relaxation, with a search for lower states, in our DFT code, 2 runs (72 atoms): 37 to 39 s each on one H100.", "DD-RSH-CAM relaxation, with a search for lower states, in our DFT code, 3 runs (72 atoms): 20 to 47 s each on one H200.", "HSE06 single point, with a search for lower states, in our DFT code (72 atoms): 13 s on one H200.", "HSE06 single point of a reference in our DFT code, 2 runs (1 to 2 atoms): 11 to 18 s each on 8 vCPUs (AMD EPYC).", "r²SCAN single point, with a search for lower states, in our DFT code, 5 runs (72 atoms): 26 to 146 s each on 8 vCPUs (AMD EPYC, Intel Xeon).", "r²SCAN single point of a reference in our DFT code, 2 runs (1 to 2 atoms): 3 to 4 s each on 8 vCPUs (AMD EPYC).", "G₀W₀ of the host in our DFT code (9 atoms): 6 s on 16 vCPUs (AMD EPYC).", "G₀W₀ of a doped supercell in our DFT code, 2 runs (72 atoms): 37 to 139 s each on 16 vCPUs (AMD EPYC, Intel Xeon)."]}